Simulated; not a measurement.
{"formula": "BaAuAl", "space_group": "P4/nmm", "property": "Mössbauer parameters", "of": {"nucleus": "197Au"}, "method": {"name": "r²SCAN", "program": "dft", "known_error": "Those of linear gold(I) were 11 to 38% too small, and those of square-planar gold(III) up to 1.9 mm/s off, most of all where the measured one is near zero."}, "notes": ["Spin–orbit coupling is left out, which can move the gradients at and beside Au. In our tests it moved some heavy elements' by next to nothing, and Bi's in Bi₂Se₃ by over half.", "The line was fitted to shifts from −1.47 to +2.45 mm/s, so one outside that range may be further off."], "caution": "The crystal's structure or ground state is in some doubt; see the notes after the results.", "structure": {"origin_choice": 2, "cell": {"a": 4.487, "c": 8.354}, "sites": [["Ba", "2c", 0.25, 0.25, 0.3271], ["Au", "2c", 0.25, 0.25, 0.8366], ["Al", "2a", 0.75, 0.25, 0]], "relaxed_in": "r²SCAN", "starting_structure": "a calculated one from the Alexandria database"}, "values": {"sites": {"Au": {"isomer_shift_mm_per_s": null, "quadrupole_splitting_mm_per_s": 0.64, "Vzz_1e21_V_per_m2": 6.02, "asymmetry": 0, "Vzz_axis": "along c"}}}, "ground_state": {"method": "r²SCAN", "program": "dft", "energy_above_hull_meV_per_atom": 84, "magnetic_order": "none"}, "notes_on_the_results": {"notes": ["The parameters are for atoms at rest. Velocities are for the γ ray of 77.3 keV. The splitting has the sign of eQVzz, for the ground level's tabulated quadrupole moment Q of +547 mb (Stone, IAEA, INDC(NDS)-0833, 2021).", "At Au the isomer shift comes out as +5.66 mm/s.", "By Löwdin's projections in the DFT code, Au's d orbitals hold 9.58 electrons, and dxy + dx²−y² − (dxz + dyz)/2 − dz² is −0.05, with z along the axis of Vzz. These counts move charge from anions to cations, so they compare only between sites with like neighbours, and to about 0.03 electron. A positive imbalance makes Vzz more positive, but uneven p orbitals, which aren't counted, often outweigh it.", "The isomer shift is against a source in Pt, from the density at the nucleus by a straight line that is fitted to the measured shifts of 12 sites. It misses those by nearly a fifth of their range, so the shift isn't given as a value.", "The remaining notes are on the crystal's structure and ground state.", "The crystal lies 84 meV per atom above another structure of this formula, one from OQMD in space group P2_13."]}, "run_times": {"this_property": ["r²SCAN single point with electric field gradients (6 atoms, 2,268 k-points): 29 s on 4 vCPUs (Intel Xeon).", "r²SCAN single point with electric field gradients on a coarser k-mesh as a check (6 atoms, 1,152 k-points): 40 s on 4 vCPUs (Intel Xeon).", "r²SCAN single point (6 atoms, 512 k-points): 13 s on 4 vCPUs (Intel Xeon).", "Together these used 5.5 vCPU-minutes."]}}